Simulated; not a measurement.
{"formula": "NbAu2", "space_group": "P6/mmm", "property": "relaxed structure and ground state", "method": {"name": "r²SCAN+D4", "program": "dft", "in_general": "The crystal is relaxed with density functional theory in a plane-wave PAW code, using r²SCAN+D4, with spin. That is r²SCAN, a meta-GGA functional, with the D4 correction for dispersion forces. DFT starts from a learned potential's guess (PET-MAD or PET-OMat) where that lies near the starting structure, and from the starting structure too where the guess goes far. A few collinear magnetic orders are tried wherever a moment survives, and the relaxation keeps the starting symmetry unless such an order lowers it. All this is at 0 K, for perfectly ordered crystals, without zero-point energy, spin–orbit coupling or a Hubbard U. D4 adds an attraction between pairs of atoms, whose strength goes by their elements, their numbers of neighbours and their estimated charges, and a term for triples. For many elements the pairs' strength can change abruptly with the number of neighbours, which put steps of up to 40 meV per atom in the energies of their measured crystals as we scaled the cells. Such steps turned up with Be, Na, Mg, K, Ca, Cr, Mn, Fe, Co, Ni, Rb, Sr, Tc, Ru, Pd, In, Sn, Cs, Ba, Eu, Re, Os, Tl and Pb, though seldom with some of them. Smaller ones, of up to about 7 meV per atom, also turned up with some of the other elements, most often Mo and W."}, "values": {"volume_Å3_per_atom": 17.07, "density_g_per_cm3": 15.79, "formation_energy_eV_per_atom": -0.173, "band_gap_eV": 0.0, "magnetic_order": "none"}, "structure": {"cell": {"a": 4.649, "c": 2.736}, "sites": [["Nb", "1a", 0, 0, 0], ["Au", "2d", "1/3", "2/3", 0.5]], "relaxed_in": "r²SCAN+D4", "starting_structure": "a measured one from the Crystallography Open Database", "before_relaxation": {"space_group": "P6/mmm", "cell": {"a": 4.61, "c": 2.72}, "sites": [["Nb", "1a", 0, 0, 0], ["Au", "2d", "1/3", "2/3", 0.5]]}}, "measured": ["Measured at an unlisted temperature: a = 4.610 Å and c = 2.720 Å (Naturwissenschaften 47, 512, 1960; COD 1510446). The relaxed volume is 2.3% larger."], "notes_on_the_results": {"notes": ["Relaxed NbAu₂: space group P6/mmm, 3 atoms in the primitive cell, 17.07 Å³ per atom, 15.79 g/cm³", "Neighbours: Nb has 2 Nb at 2.74 Å (180° apart) and 12 Au at 3.01 Å. Au has 5 Au (3 at 2.68 and 2 at 2.74 Å) and 6 Nb at 3.01 Å.", "Formation energy: −0.173 eV per atom, from bcc Nb (space group Im-3m) and fcc Au (space group Fm-3m).", "Magnetism: no moments. No lower state came from starting with parallel spins. The first, coarse run had moments, which died in the relaxation.", "Band gap (r²SCAN+D4): none, so it is a metal. The density of states at the Fermi level, averaged over about 0.1 eV, is 0.27 per eV per atom."]}, "run_times": {"this_calculation": ["r²SCAN+D4 single point, 4 runs (3 atoms): from 5 s (200 k-points, spin-polarised) to 12 s (832 k-points, spin-polarised, light settings) on 4 vCPUs, summing to 33 s.", "r²SCAN+D4 relaxation, 3 runs (3 atoms): from 9 s (896 k-points, spin-polarised, 5 steps) to 24 s (896 k-points, spin-polarised, 6 steps) on 4 vCPUs, summing to 49 s.", "r²SCAN+D4 single point with band energies (3 atoms, 1,134 k-points, bands at 320 k-points): 18 s on 4 vCPUs (Intel Xeon).", "Together these used 6.7 vCPU-minutes."]}}